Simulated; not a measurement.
{"formula": "C12H16Cl2CuN4O2", "space_group": "P-1", "property": "Bader charges", "method": {"name": "r²SCAN+rVV10, with Bader's analysis of the density", "program": "our DFT code", "known_error": "In our tests on over 100 crystals, our DFT code's and VASP's mean charges of an element differed by 0.01 e in the median, and by about 0.3 e at most, in perchlorates, where our DFT code's match a calculation with all the electrons."}, "notes": ["Sites are numbered by element in the order of the structure's list, and are given only where an element's atoms differ by 0.05 e or more.", "A Bader charge is not an oxidation state: in a salt it's usually smaller, and in an alloy it also counts how the atoms share the space.", "Our own script averages the atoms' charges, and gives any maximum of the density on a bond between two like atoms of a non-metal or metalloid to those atoms.", "The remaining notes are on the crystal's structure and ground state.", "r²SCAN binds monovalent Cu in halides too weakly against divalent Cu and the metal, by 0.3 to 0.5 eV for each Cu atom in our tests against measurement. So it makes the real CuCl, CuBr and CuI unstable, and halides with less Cu too stable.", "Without a U, the gap in r²SCAN+rVV10 of a compound with moments on an open d shell can be several times too narrow.", "r²SCAN+rVV10 can choose the wrong magnetic order, or give one to a crystal that really has none."], "values": {"mean_charges_e": {"N": -1.29, "H": 0.07, "Cu": 1.06, "C": 0.55, "O": -1.16, "Cl": -0.65}, "charges_of_unlike_sites_e": {"H1": 0.12, "H2": 0.05, "H3": 0.14, "H4": 0.12, "H5": 0.02, "H6": 0.04, "H7": 0.04, "H8": 0.05, "C1": 0.55, "C2": 0.49, "C3": 0.6, "C4": 1.22, "C5": 0.43, "C6": -0.01}, "mean_basin_volumes_Å3": {"N": 13.7, "H": 5.9, "Cu": 10.8, "C": 8.9, "O": 13.6, "Cl": 30.2}}, "structure": {"cell": {"a": 3.726, "b": 7.878, "c": 12.184, "alpha": 89.2, "beta": 85.2, "gamma": 86.1}, "sites": [["N", "2i", 0.0066, 0.1667, 0.8741], ["N", "2i", 0.0591, 0.6016, 0.2979], ["H", "2i", 0.0926, 0.5771, 0.8102], ["H", "2i", 0.0798, 0.6266, 0.5101], ["H", "2i", 0.1389, 1.015, 0.2315], ["H", "2i", 0.1504, 0.3671, 0.966], ["H", "2i", 0.2131, 0.8755, 0.6193], ["H", "2i", 0.3459, 0.1281, 0.4456], ["H", "2i", 0.5247, 0.7017, 0.6428], ["H", "2i", 0.4736, 0.3879, 0.5527], ["Cu", "1a", 0, 0, 0], ["C", "2i", 0.0392, 0.4447, 0.8001], ["C", "2i", 0.0717, 0.331, 0.8867], ["C", "2i", 0.0835, 0.8831, 0.2225], ["C", "2i", 0.1181, 0.7641, 0.3086], ["C", "2i", 0.3131, 0.699, 0.4856], ["C", "2i", 0.4337, 0.793, 0.581], ["O", "2i", 0.2177, 0.8237, 0.4026], ["Cl", "2i", 0.4279, 0.8233, 0.905]], "relaxed_in": "r²SCAN+rVV10", "starting_structure": "a measured one from the Crystallography Open Database"}, "ground_state": {"method": "r²SCAN+rVV10", "program": "our DFT code", "energy_above_hull_meV_per_atom": 253, "magnetic_order": "antiferromagnetic"}, "run_times": {"this_property": ["Our DFT code, r²SCAN+rVV10 single point with Bader charges (74 atoms, 72 k-points, spin-polarised): 2.1 min on 16 vCPUs (AMD EPYC)."]}}